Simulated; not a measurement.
{"reaction": "BaEt2 → BaEt + Et", "what": "Loss of Et from diethylbarium as a radical, in the gas", "ligands": {"Et": "ethyl"}, "about": "Each species is calculated as one uncharged molecule in vacuum, in its lowest form found, whatever its form in a real solid, liquid or vapour. Molecules are chosen to fill series, and some have never been made.", "series": ["Loss of Et from MEt2 as a radical, in the gas", "Loss of X from BaX2 as a radical, in the gas"], "method": {"program": "The DFT code, in Gaussian basis sets, with all electrons and scalar relativity (X2C).", "structures": "Shapes, conformers and spins were searched with the learned potential OrbMol-v2. The lowest few of each spin were then relaxed in PBE0-D3(BJ), which also gave the harmonic vibrations. That used x2c-TZVPPall on C and H, and the energies' basis on other atoms.", "energies": "Single points on those structures, each with a search for lower electronic states, in x2c-TZVPPall (quadruple zeta from K on) with added diffuse functions, and with no counterpoise correction. Open shells are unrestricted, and so is a singlet where that lowers it. Each species has the spin that is lowest in ωB97M-V, which is the main method. ωB97M(2) is a double hybrid.", "CCSD(T)": "On restricted Hartree–Fock orbitals, in x2c-TZVPPall, plus MP2's change on going to x2c-QZVPPall with added diffuse functions. Hf to Hg instead have cc-pwCVTZ-PP and cc-pwCVQZ-PP, with core potentials. The valence is correlated, with any shells just under it, and the rest is frozen. It isn't extrapolated to a complete basis.", "thermal_terms": "An ideal gas at 1 bar, of rigid rotors with PBE0-D3(BJ)'s unscaled harmonic vibrations. The entropy of modes under about 100 cm⁻¹ is damped by Grimme's formula. Only one conformer counts, so entropies and free energies of floppy molecules are rough. All the methods share these terms, and the spin–orbit shift.", "charges_and_bond_orders": "Intrinsic charges and spin populations come from the DFT code's own form of intrinsic atomic orbitals, and bond orders are Wiberg–Mayer indices in similar orbitals.", "spin_orbit_coupling": "Its shift is that of self-consistent two-component PBE0, in a triple-zeta basis with spin–orbit core potentials on heavy atoms. A light degenerate radical has its first-order lowering instead, and a free F, Cl or Br atom has its hydride's shift plus that lowering (an atom's from the DFT code's built-in PBE atom)."}, "check_against_measurements": "This reaction counts as unchecked, as the check had too few cases like it. On 36 measured main-group bond enthalpies (nearly all to H, halogens or alkyls, and none of them to Ga or In), ωB97M-V is off by a mean of 10 kJ/mol (3.1%), and passes the marks that were set beforehand.", "check_of_the_search": "Of 139 random reactions that were searched again, with 2.5 times the effort and other random starts, 0 of 263 species and 2 of 32 saddles came out over 4 kJ/mol lower. The largest fall in a barrier was 41 kJ/mol (13%). The reaction enthalpies moved by a mean of 0.1 kJ/mol (0.04%). That leaves out 1 whose repeat hadn't ended.", "products_less_reactants": {"enthalpy_at_298_K_kJ_per_mol": {"ωB97M-V": 189.1, "PBE0-D3(BJ)": 173.0, "r²SCAN-D4": 166.9, "ωB97M(2)": 174.4, "CCSD(T)": 175.6}, "agreement": "The 5 values agree on its sign. They span 22 kJ/mol, or 12% of ωB97M-V's.", "its_parts_kJ_per_mol": {"ωB97M-V electronic energy": 193.4, "spin–orbit shift": 0.3, "PBE0-D3(BJ) zero-point energy": -5.2, "heating to 298 K": 0.7}, "PBE0-D3(BJ)_entropy_at_298_K_J_per_mol_K": 174, "ωB97M-V_Gibbs_energy_at_1_bar_kJ_per_mol": {"298 K": 137, "500 K": 100, "700 K": 63}, "D3(BJ)_dispersion's_part_of_PBE0's_value_kJ_per_mol": 8.4}, "the_broken_bond_in_PBE0-D3(BJ)": {"ligand": "Et", "distances_Å": {"Ba–C": 2.595}, "bond_order": 0.43, "relaxed_force_constant_N_per_m": 96, "ligand's_intrinsic_charge_e": -0.93, "ligand's_Bader_charge_e": -0.69, "electronic_energy_to_part_the_unrelaxed_fragments_kJ_per_mol": 214, "their_relaxation_afterwards_kJ_per_mol": {"the rest": -1, "the ligand": -38}}, "ceilings_on_the_rate": {"method": "A rough ceiling, as no path was searched: the equilibrium constant, times the rate at which the two products would rejoin if every collision of hard spheres 5 Å across did so, and at most kT/h. A barrier to rejoining, a change of spin or the need to line up makes the real rate lower, perhaps by powers of ten. It's the forward rate alone, in the high-pressure limit, so a small molecule at a reactor's pressure can be far slower, and a surface far faster. The rates aren't checked against measurements, and an error of 10 kJ/mol changes one 8-fold at 300 °C. The methods share their entropies, whose error can be tenfold too, and isn't in the spread.", "200 °C": {"log10_of_the_rate_per_s": {"ωB97M-V": -1.7, "PBE0-D3(BJ)": 0.1, "r²SCAN-D4": 0.8, "ωB97M(2)": -0.1, "CCSD(T)": -0.2}, "spread_across_methods_in_powers_of_ten": 2.5, "in_ωB97M-V": {"set_by": "the products' parting", "ΔH_kJ_per_mol": 187, "log10_of_the_prefactor_of_exp(−ΔH/RT)_per_s": 19.0}}, "300 °C": {"log10_of_the_rate_per_s": {"ωB97M-V": 2.0, "PBE0-D3(BJ)": 3.4, "r²SCAN-D4": 4.0, "ωB97M(2)": 3.3, "CCSD(T)": 3.2}, "spread_across_methods_in_powers_of_ten": 2.0, "in_ωB97M-V": {"set_by": "the products' parting", "ΔH_kJ_per_mol": 186, "log10_of_the_prefactor_of_exp(−ΔH/RT)_per_s": 18.9}}, "400 °C": {"log10_of_the_rate_per_s": {"ωB97M-V": 4.5, "PBE0-D3(BJ)": 5.8, "r²SCAN-D4": 6.3, "ωB97M(2)": 5.7, "CCSD(T)": 5.6}, "spread_across_methods_in_powers_of_ten": 1.7, "in_ωB97M-V": {"set_by": "the products' parting", "ΔH_kJ_per_mol": 185, "log10_of_the_prefactor_of_exp(−ΔH/RT)_per_s": 18.9}}}, "species": [{"species": "BaEt2", "name": "diethylbarium", "formula": "C4H10Ba", "spin": "singlet", "starts_relaxed": {"by the learned potential": 32, "by DFT, until clearly higher": 3}, "in_PBE0-D3(BJ)": {"bonds_to_the_centre": [{"ligand": "Et", "count": 2, "distances_Å": {"Ba–C": 2.594}, "bond_order": 0.43, "relaxed_force_constant_N_per_m": 96, "ligand's_intrinsic_charge_e": -0.93}], "angles_degrees": {"C–Ba–C": [111]}, "centre's_charge_e": {"intrinsic": 1.86, "Bader": 1.38}, "dipole_moment_D": 5.54, "highest_filled_level_eV": -4.56, "orbital_gap_eV": 3.42, "zero_point_energy_kJ_per_mol": 321.1, "entropy_at_298_K_J_per_mol_K": 407, "strongest_harmonic_infrared_bands_[cm⁻¹,km/mol]": [[326, 72], [2764, 250], [3004, 127], [3018, 119], [3095, 93]], "atoms_Å": "Ba 0.000 0.000 0.000; C 0.935 -1.987 -2.064; C 1.937 -1.168 -1.270; H 1.235 -2.274 -3.080; H 0.666 -2.913 -1.545; H -0.041 -1.462 -2.234; H 2.656 -1.817 -0.764; H 2.502 -0.495 -1.928; C -1.685 -2.185 1.218; C -0.730 -1.373 2.077; H -2.591 -2.555 1.712; H -1.191 -3.057 0.777; H -2.095 -1.618 0.343; H -0.041 -2.027 2.616; H -1.279 -0.782 2.821"}}, {"species": "BaEt", "name": "ethylbarium", "formula": "C2H5Ba", "spin": "doublet", "⟨S²⟩_in_ωB97M-V": 0.751, "starts_relaxed": {"by the learned potential": 16, "by DFT, until clearly higher": 3}, "in_PBE0-D3(BJ)": {"bonds_to_the_centre": [{"ligand": "Et", "count": 1, "distances_Å": {"Ba–C": 2.544}, "bond_order": 0.44, "relaxed_force_constant_N_per_m": 106, "ligand's_intrinsic_charge_e": -0.97}], "centre's_charge_e": {"intrinsic": 0.97, "Bader": 0.7}, "centre's_intrinsic_spin_population": 0.96, "dipole_moment_D": 1.57, "highest_filled_level_eV": -3.21, "orbital_gap_eV": 1.74, "zero_point_energy_kJ_per_mol": 160.0, "entropy_at_298_K_J_per_mol_K": 325, "strongest_harmonic_infrared_bands_[cm⁻¹,km/mol]": [[382, 38], [1454, 14], [2772, 95], [3008, 24], [3024, 57]], "atoms_Å": "Ba 0.000 0.000 0.000; C 0.517 1.332 -2.674; C 0.372 2.106 -1.376; H -0.440 1.228 -3.194; H 0.877 0.282 -2.530; H 1.230 1.740 -3.398; H -0.362 2.909 -1.466; H 1.326 2.561 -1.077"}}, {"species": "Et", "name": "ethyl radical", "formula": "C2H5", "smiles": "[CH2]C", "spin": "doublet", "⟨S²⟩_in_ωB97M-V": 0.753}], "run_times": ["search over shapes, conformers and spins, with the learned potential OrbMol-v2, 3 runs (7 to 15 atoms): 13 to 86 s each on 4 vCPUs (AMD EPYC, Intel Xeon).", "PBE0-D3(BJ) relaxations and vibrations, in the DFT code (15 atoms): 214 s on 8 vCPUs (AMD EPYC).", "single points in four functionals, with PBE0's charges and bond orders, in the DFT code (15 atoms): 212 s on 8 vCPUs (AMD EPYC).", "PBE0-D3(BJ) relaxations and vibrations, in the DFT code, 2 runs (7 to 8 atoms): 20 to 504 s each on 4 vCPUs (AMD EPYC).", "single points in four functionals, with PBE0's charges and bond orders, in the DFT code, 2 runs (7 to 8 atoms): 19 to 246 s each on 4 vCPUs (AMD EPYC).", "PBE0 single points without and with spin–orbit coupling, in the DFT code, 3 runs (7 to 15 atoms): 6 to 40 s each on 4 vCPUs (AMD EPYC).", "CCSD(T) in a triple-zeta basis, and MP2 in a quadruple-zeta one, in the DFT code (15 atoms): 95 s on 16 vCPUs (AMD EPYC).", "CCSD(T) in a triple-zeta basis, and MP2 in a quadruple-zeta one, in the DFT code (8 atoms): 171 s on 8 vCPUs (AMD EPYC).", "CCSD(T) in a triple-zeta basis, and MP2 in a quadruple-zeta one, in the DFT code (7 atoms): 9 s on 4 vCPUs (AMD EPYC).", "PBE0-D3(BJ) single points of the two unrelaxed fragments, in the DFT code (8 atoms): 16 s on 4 vCPUs (AMD EPYC)."]}